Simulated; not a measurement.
{"formula": "CaZnSi3O8", "space_group": "P-1", "property": "Bader charges", "method": {"name": "r²SCAN, with Bader's analysis of the density", "program": "our DFT code", "known_error": "In our tests on over 100 crystals, our DFT code's and VASP's mean charges of an element differed by 0.01 e in the median, and by about 0.3 e at most, in perchlorates, where our DFT code's match a calculation with all the electrons."}, "notes": ["Sites are numbered by element in the order of the structure's list, and are given only where an element's atoms differ by 0.05 e or more.", "A Bader charge is not an oxidation state: in a salt it's usually smaller, and in an alloy it also counts how the atoms share the space.", "Our own script averages the atoms' charges, and gives any maximum of the density on a bond between two like atoms of a non-metal or metalloid to those atoms.", "The remaining notes are on the crystal's structure and ground state.", "The gap in r²SCAN is typically 20 to 30% too narrow, by our tests."], "structure": {"cell": {"a": 7.214, "b": 8.117, "c": 7.963, "alpha": 53.88, "beta": 73.66, "gamma": 63.74}, "sites": [["Ca", "2i", 0.1484, 0.2241, 0.0454], ["Zn", "2i", 0.2057, 0.6754, 0.6367], ["Si", "2i", 0.2483, 0.3336, 0.3399], ["Si", "2i", 0.3084, 0.9181, 0.7771], ["Si", "2i", 0.3687, 0.7246, 0.2213], ["O", "2i", 0.0492, 0.4038, 0.2271], ["O", "2i", 0.175, 0.791, 0.8045], ["O", "2i", 0.2315, 0.1714, 0.589], ["O", "2i", 0.2656, 0.8446, 0.3468], ["O", "2i", 0.2738, 0.5418, 0.2985], ["O", "2i", 0.2826, 0.9293, 0.9825], ["O", "2i", 0.3845, 0.3696, 0.7913], ["O", "2i", 0.4448, 0.2026, 0.2489]], "relaxed_in": "r²SCAN", "starting_structure": "a measured one from the Crystallography Open Database"}, "values": {"mean_charges_e": {"Ca": 1.67, "Zn": 1.36, "Si": 3.34, "O": -1.63}, "charges_of_unlike_sites_e": {"O1": -1.58, "O2": -1.57, "O3": -1.69, "O4": -1.55, "O5": -1.7, "O6": -1.69, "O7": -1.57, "O8": -1.7}, "mean_basin_volumes_Å3": {"Ca": 12.5, "Zn": 11.3, "Si": 2.8, "O": 17.1}}, "ground_state": {"method": "r²SCAN", "program": "our DFT code", "energy_above_hull_meV_per_atom": 4, "magnetic_order": "none"}, "notes_on_the_results": {"notes": ["The remaining notes are on the crystal's structure and ground state.", "The crystal's relaxation began in space group P-1 with 52 atoms in the primitive cell, and ended within 0.03 Å of a smaller cell in that group."]}, "run_times": {"this_property": ["Our DFT code, r²SCAN single point with Bader charges (26 atoms, 5×5×5 k-mesh): 16 s on 16 vCPUs (AMD EPYC)."]}}